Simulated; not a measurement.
{"formula": "Ba4Nb2O9", "space_group": "P6_3/m", "property": "Raman spectrum", "method": {"name": "harmonic modes at Γ, from force constants, Born charges and Raman tensors by perturbation theory in r²SCAN, with Placzek's formula for a powder's areas at 532 nm and 300 K, off resonance", "program": "The DFT code, with our own scripts for the modes, their symmetries and their areas", "known_error": "In our tests on 40 insulators, half of 110 measured Raman lines were met within 1.4%, and nine in ten within 7%; the line of largest area was the one that is measured strongest in 8 of 10 crystals (whose spectra we took from memory), and no efficiency was set against a measured one."}, "notes": ["Strongest means of largest area. Widths aren't calculated, and a narrow line may stand taller.", "The remaining notes are on the crystal's structure and ground state.", "In a wide-gap oxide of Ti, V, Nb, Ta, Mo or W, the gap in r²SCAN is typically 0 to 15% below the measured edge of absorption, by our tests."], "caution": "Some of these results are doubtful; see the notes after them.", "values": {"lines_allowed_by_symmetry": 21, "strongest_line_cm-1": 55, "strongest_line_percent_of_area": 18, "strongest_line_efficiency_1e-9_per_cm_per_sr": 130, "total_efficiency_1e-9_per_cm_per_sr": 700, "lines": [{"frequency_cm-1": 41, "symmetry": "E2g", "area_percent_of_strongest": null, "kinetic_energy_and_motion": "Ba 59%, Nb 21%, O 20%"}, {"frequency_cm-1": 55, "symmetry": "E1g", "area_percent_of_strongest": 100, "kinetic_energy_and_motion": "O 44%, Ba 39%, Nb 17%; turns Nb₂O₉ groups"}, {"frequency_cm-1": 102, "symmetry": "Ag", "area_percent_of_strongest": 58, "kinetic_energy_and_motion": "Ba 99%"}, {"frequency_cm-1": 103, "symmetry": "E2g", "area_percent_of_strongest": 19, "kinetic_energy_and_motion": "Ba 76%, O 20%"}, {"frequency_cm-1": 124, "symmetry": "E1g", "area_percent_of_strongest": 10, "kinetic_energy_and_motion": "Ba 53%, O 46%"}, {"frequency_cm-1": 131, "symmetry": "E2g", "area_percent_of_strongest": 49, "kinetic_energy_and_motion": "Ba 56%, O 37%"}, {"frequency_cm-1": 167, "symmetry": "Ag", "area_percent_of_strongest": 3, "kinetic_energy_and_motion": "O 99%; turns Nb₂O₉ groups"}, {"frequency_cm-1": 176, "symmetry": "E2g", "area_percent_of_strongest": 1, "kinetic_energy_and_motion": "O 81%; bends Nb₂O₉ groups"}, {"frequency_cm-1": 177, "symmetry": "E1g", "area_percent_of_strongest": 10, "kinetic_energy_and_motion": "Nb 66%, O 26%"}, {"frequency_cm-1": 245, "symmetry": "Ag", "area_percent_of_strongest": "<1", "kinetic_energy_and_motion": "O 60%, Nb 40%; bends Nb₂O₉ groups"}, {"frequency_cm-1": 274, "symmetry": "Ag", "area_percent_of_strongest": 1, "kinetic_energy_and_motion": "O 76%, Nb 24%; bends Nb₂O₉ groups"}, {"frequency_cm-1": 295, "symmetry": "E2g", "area_percent_of_strongest": 13, "kinetic_energy_and_motion": "O 86%; stretches Nb–O"}, {"frequency_cm-1": 307, "symmetry": "E1g", "area_percent_of_strongest": 49, "kinetic_energy_and_motion": "O 99%; bends Nb₂O₉ groups"}, {"frequency_cm-1": 332, "symmetry": "E2g", "area_percent_of_strongest": 45, "kinetic_energy_and_motion": "O 73%, Nb 26%; bends Nb₂O₉ groups"}, {"frequency_cm-1": 371, "symmetry": "Ag", "area_percent_of_strongest": 9, "kinetic_energy_and_motion": "O 74%, Nb 25%; bends Nb₂O₉ groups"}, {"frequency_cm-1": 419, "symmetry": "E2g", "area_percent_of_strongest": 31, "kinetic_energy_and_motion": "O 99%; bends Nb₂O₉ groups"}, {"frequency_cm-1": 432, "symmetry": "E1g", "area_percent_of_strongest": 3, "kinetic_energy_and_motion": "O 98%; stretches Nb–O antisymmetrically"}, {"frequency_cm-1": 515, "symmetry": "Ag", "area_percent_of_strongest": 6, "kinetic_energy_and_motion": "O 95%; stretches Nb–O symmetrically"}, {"frequency_cm-1": 628, "symmetry": "E1g", "area_percent_of_strongest": 51, "kinetic_energy_and_motion": "O 87%; stretches Nb–O antisymmetrically"}, {"frequency_cm-1": 631, "symmetry": "E2g", "area_percent_of_strongest": 2, "kinetic_energy_and_motion": "O 84%, Nb 16%; stretches Nb–O antisymmetrically"}, {"frequency_cm-1": 793, "symmetry": "Ag", "area_percent_of_strongest": 81, "kinetic_energy_and_motion": "O 95%; stretches Nb–O symmetrically"}], "optical_modes_by_where_symmetry_allows_them": {"Raman": "7Ag + 6E1g + 8E2g", "infrared": "7Au + 8E1u", "neither Raman nor infrared": "7Bg + 8Bu + 7E2u"}, "mean_electronic_permittivity": 3.76}, "structure": {"cell": {"a": 6.089, "c": 16.547}, "sites": [["Ba", "2a", 0, 0, 0.25], ["Ba", "2b", 0, 0, 0], ["Ba", "4f", "1/3", "2/3", 0.1351], ["Nb", "4f", "1/3", "2/3", 0.6591], ["O", "6h", 0.4733, 0.0431, 0.25], ["O", "12i", 0.1101, 0.3553, 0.6088]], "relaxed_in": "r²SCAN", "starting_structure": "a calculated one from the Materials Project"}, "ground_state": {"method": "r²SCAN", "program": "dft", "energy_above_hull_meV_per_atom": 0, "magnetic_order": "none"}, "notes_on_the_results": {"notes": ["Its lines under 50 cm⁻¹ aren't counted among the strongest, in the shares or in the efficiencies. They lie close to the laser's own line, and their areas go nearly as the inverse square of an unsure frequency. As calculated, and in percent of the strongest line above 50 cm⁻¹, the area is 6 at 41 cm⁻¹.", "The line at 793 cm⁻¹ is 81% as strong as the strongest, so a small error could make them change places.", "In its harmonic spectrum, by frozen waves, a mode at Γ or on the zone's boundary is too soft, beside the calculation's noise, to be sure of its frequency or that it's real."]}, "run_times": {"this_property": ["r²SCAN DFPT Γ-point phonons, permittivity and Born charges with their ground state (30 atoms, 32 k-points, 32-point k-mesh for the density and further k-points of its own for the field's response): 1.8 min on 16 vCPUs (AMD EPYC).", "r²SCAN DFPT Raman tensors and χ⁽²⁾ with their ground state (30 atoms, 9 k-points, 32-point k-mesh for the density and further k-points of its own for the field's response): 87 s on 16 vCPUs (AMD EPYC).", "Together these used 51 vCPU-minutes."]}}